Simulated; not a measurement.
{"material": "Cmcm ZrSi₂(010) on P-3m1 TiTe₂(0001)", "family": "joints between two conductors", "design": {"substrate": "TiTe2", "film": "ZrSi2", "fit": 1}, "method": "One abrupt interface between two stoichiometric slabs in vacuum, at 0 K, with the film strained to the substrate. Indices are on the axes of each space group's standard setting. Each crystal was relaxed beforehand in r²SCAN+rVV10 in VASP. The learned potential PET-MAD ranked its faces and endings, and with D3 chose the arrangement, and but for magnetic metals and some other magnets set the film's thinning and inner displacements and each slab's far face, which DFT holds as they are. r²SCAN+rVV10 in our DFT code (PAW, 480 eV, dipole correction) relaxed up to 6 Å on each side of the interface, and the same atoms of each slab alone, for up to three pairs of endings. The values are those of the pair with the highest work of separation less the cost of its two cuts, which is the potential's less what the bare slabs gain in DFT.", "check_against_measurements": {"summary": "The works were compared with published values for 30 pairs. The 6 pairs of solid elements, whose values rest on estimated surface energies, were 0.27 J/m² off (root mean square), but the 24 of a metal on a carbide, nitride or boride, mostly measured as liquid drops and then raised by 28% (the median by which the solid metals' calculated surface energies exceed their liquids' measured surface tensions), were 1.3 J/m² too high on average, and their differences hardly beat predicting none (1.15 against 1.26 J/m²). The work functions of 41 faces, nearly all of elements, were 0.31 eV off, and 0.11 eV too low on average. Works between other compounds, and the distance, are unchecked. About a fifth of the library was added after this comparison: most of its magnets, ordered alloys and semimetals, every crystal of over 24 atoms, and those with Pr, Nd or a noble gas.", "properties": {"work of separation": {"bar": "missed, with an error in a change of 1.18 J/m², against a bar of 0.45 and 1.44 for predicting no change", "least_change_taken_as_resolved": "1.45 J/m²"}, "contact potential": {"bar": "missed, with an error in a change of 0.41 eV, against a bar of 0.30 and 0.82 for predicting no change", "least_change_taken_as_resolved": "0.45 eV"}}}, "warnings": ["Nothing tests how far the two crystals would react in time, or whether this interface could be grown. Other faces, endings or oxygen contents can give very different values."], "substrate": {"formula": "TiTe2", "space_group": "P-3m1", "lattice_lengths_A": [3.782, 3.782, 6.66], "face": "(0001)", "cells_in_the_ending": 1, "outer_planes_before_relaxing": "Te, Ti at 1.7 Å", "on_the_relaxed_bare_face": "each element's outermost atom lies at a depth of 0.0 Å for Te and 1.7 Å for Ti", "bare_work_function_eV": 5.02}, "film": {"formula": "ZrSi2", "space_group": "Cmcm", "lattice_lengths_A": [3.682, 14.811, 3.664], "face": "(010)", "cells_in_the_ending": 1, "outer_planes_before_relaxing": "Zr, Si at 0.8 Å, Si at 2.3 Å", "on_the_relaxed_bare_face": "each element's outermost atom lies at a depth of 0.0 Å for Zr and 0.2 Å for Si", "note": "The lattice lengths are the unstrained crystal's, and the bare levels the strained film's.", "bare_work_function_eV": 3.43}, "fit": "11 cells of ZrSi₂(010) on 12 of TiTe₂(0001), with [10-3] along [11-20], in 148.7 Å² and 204 atoms; the film is strained by +2.9% and −2.6% in the plane and +0.1% along its normal", "values": {"work_of_separation_J_per_m2": 1.58, "shortest_distance_across_A": 2.86, "contact_potential_eV": -1.59}, "standard_errors": {}, "definitions": {"work_of_separation_J_per_m2": "The energy to part the interface into two relaxed slabs, with the film still strained.", "shortest_distance_across_A": "The shortest distance between an atom of the substrate and one of the film.", "contact_potential_eV": "The film's work function less the substrate's, on the bare faces that join."}, "search": ["the learned potential PET-MAD, with D3's dispersion, relaxed 30 placings of 3 pairs of endings, and has a work of separation of 1.70 J/m² for this one", "TiTe₂ ends, before relaxing and in one cell of its face, in Te, Ti at 1.7 Å", "ZrSi₂ ends, before relaxing and in one cell of its face, in Zr, Si at 0.8 Å, Si at 2.3 Å"], "other_endings": ["in the same DFT with ZrSi₂ ending in Si, Zr at 0.8 Å, Si₂ at 2.9 Å, which ranks 0.60 J/m² behind: contact potential −0.74 eV and work of separation 0.86 J/m², with a bare work function of 4.28 eV for ZrSi₂ and Si–Te nearest across (its joined cell's furthest atom, of Si, moved 0.52 Å)", "in the same DFT with ZrSi₂ ending in Si₂, Zr at 2.1 Å, Si at 2.9 Å, which ranks 1.05 J/m² behind: contact potential +0.13 eV and work of separation 0.45 J/m², with a bare work function of 5.15 eV for ZrSi₂ and Si–Te nearest across (its joined cell's furthest atom, of Si, moved 0.32 Å)"], "bonding": "shortest distance across 2.86 Å (Zr–Te, the film's atom first); contacts within 1.17 times their covalent radii and 0.7 Å of both atoms' shortest: Zr–Te 12.8 per nm² at 2.86–3.36 Å", "structure": {"cell_A": [[-11.347, 0.0, 0.0], [3.782, -13.102, 0.0], [0.0, 0.0, 38.4]], "symbols": "Te Ti Te Te Ti Te Te Ti Te Te Ti Te Te Ti Te Te Ti Te Te Ti Te Te Ti Te Te Ti Te Te Ti Te Te Ti Te Te Ti Te Te Ti Te Te Ti Te Te Ti Te Te Ti Te Te Ti Te Te Ti Te Te Ti Te Te Ti Te Te Ti Te Te Ti Te Te Ti Te Te Ti Te Si Si Zr Si Si Zr Si Si Zr Si Si Zr Si Si Zr Si Si Zr Si Si Zr Si Si Zr Si Si Zr Si Si Zr Si Si Zr Si Si Zr Si Si Zr Si Si Zr Si Si Zr Si Si Zr Si Si Zr Si Si Zr Si Si Zr Si Si Zr Si Si Zr Si Si Zr Si Si Zr Si Si Zr Si Si Zr Si Si Zr Si Si Zr Si Si Zr Si Si Zr Si Si Zr Si Si Zr Si Si Zr Si Si Zr Si Si Zr Si Si Zr Si Si Zr Si Si Zr Si Si Zr Si Si Zr Si Si Zr Si Si Zr Si Si Zr Si Si Zr Si Si Zr", "substrate_atoms": 72, "positions_from_the_learned_potential_A": [[-3.79, -8.74, 6.63], [-5.68, -9.84, 8.35], [-5.68, -7.64, 10.05], [-3.85, -8.68, 13.27], [-5.69, -9.84, 14.97], [-5.64, -7.63, 16.9], [-5.68, -5.46, 6.63], [-7.58, -6.56, 8.35], [-7.57, -4.37, 10.05], [-5.64, -5.52, 13.3], [-7.56, -6.54, 14.98], [-7.61, -4.34, 16.64], [-7.57, -2.19, 6.63], [-9.47, -3.29, 8.35], [-9.46, -1.09, 10.05], [-7.57, -2.23, 13.19], [-9.47, -3.29, 14.88], [-9.45, -1.07, 16.55], [-0.01, -8.74, 6.63], [-1.9, -9.84, 8.35], [-1.9, -7.64, 10.05], [-0.03, -8.7, 13.17], [-1.93, -9.82, 14.8], [-1.81, -7.71, 16.68], [-1.9, -5.46, 6.63], [-3.79, -6.56, 8.35], [-3.79, -4.37, 10.05], [-1.89, -5.47, 13.27], [-3.72, -6.54, 15.02], [-3.77, -4.34, 16.71], [-3.79, -2.19, 6.63], [-5.68, -3.29, 8.35], [-5.68, -1.09, 10.05], [-3.77, -2.26, 13.2], [-5.67, -3.3, 14.87], [-5.7, -1.07, 16.52], [-1.9, -12.02, 6.63], [-7.58, -0.01, 8.35], [-3.79, -10.92, 10.05], [-1.93, -12.01, 13.13], [-7.59, -0.01, 14.79], [-3.74, -10.97, 16.56], [-7.57, -8.74, 6.63], [1.88, -9.84, 8.35], [1.88, -7.64, 10.05], [-7.56, -8.72, 13.29], [1.8, -9.88, 14.8], [1.89, -7.78, 16.65], [-9.46, -5.46, 6.63], [-0.01, -6.56, 8.35], [-0.01, -4.37, 10.05], [-9.42, -5.5, 13.24], [0.02, -6.55, 14.92], [-0.0, -4.36, 16.62], [-0.01, -2.19, 6.63], [-1.9, -3.29, 8.35], [-1.9, -1.09, 10.05], [-0.01, -2.19, 13.22], [-1.87, -3.29, 14.94], [-1.98, -1.05, 16.64], [1.88, -12.02, 6.63], [-3.79, -0.01, 8.35], [-0.01, -10.92, 10.05], [1.88, -12.05, 13.16], [-3.83, -0.04, 14.77], [-0.06, -10.98, 16.51], [-5.68, -12.02, 6.63], [-0.01, -0.01, 8.35], [-7.57, -10.92, 10.05], [-5.73, -11.96, 13.22], [-0.03, -0.01, 14.89], [-7.7, -10.91, 16.65], [-3.86, -8.33, 31.77], [-1.61, -7.16, 31.76], [-2.14, -8.94, 29.59], [-3.35, -6.56, 28.85], [-2.66, -10.72, 27.29], [-3.86, -8.34, 26.5], [-4.37, -10.13, 24.36], [-2.14, -8.94, 24.35], [-1.63, -7.14, 22.21], [-3.84, -8.34, 21.43], [-2.15, -8.91, 19.83], [-4.38, -10.11, 19.24], [-4.89, -11.9, 31.77], [-2.64, -10.73, 31.76], [-3.17, -12.51, 29.59], [-4.38, -10.13, 28.85], [-7.47, -1.19, 27.29], [-4.89, -11.91, 26.5], [-9.19, -0.6, 24.36], [-3.17, -12.51, 24.35], [-2.64, -10.71, 22.24], [-4.88, -11.89, 21.44], [-3.17, -12.49, 19.88], [-9.18, -0.62, 19.36], [-0.42, -9.52, 31.77], [1.83, -8.35, 31.76], [1.3, -10.13, 29.59], [0.09, -7.75, 28.85], [0.78, -11.91, 27.29], [-0.42, -9.53, 26.5], [-0.94, -11.32, 24.36], [1.3, -10.13, 24.35], [1.81, -8.34, 22.22], [-0.4, -9.51, 21.35], [1.32, -10.11, 19.77], [-0.93, -11.3, 19.26], [-1.45, -13.09, 31.77], [0.8, -11.92, 31.76], [-3.52, -0.6, 29.59], [-0.94, -11.32, 28.85], [-4.03, -2.38, 27.29], [-5.24, -0.0, 26.5], [-5.75, -1.79, 24.36], [-3.51, -0.6, 24.35], [0.81, -11.9, 22.22], [-1.43, -13.1, 21.42], [-3.5, -0.58, 19.79], [-5.76, -1.76, 19.31], [-6.27, -3.56, 31.77], [-4.02, -2.39, 31.76], [-4.55, -4.17, 29.59], [-5.75, -1.79, 28.85], [-5.06, -5.96, 27.29], [-6.27, -3.58, 26.5], [-6.78, -5.36, 24.36], [-4.55, -4.17, 24.35], [-4.02, -2.39, 22.22], [-6.27, -3.6, 21.44], [-4.57, -4.16, 19.85], [-6.78, -5.4, 19.21], [-7.3, -7.14, 31.77], [-5.05, -5.96, 31.76], [-5.58, -7.75, 29.59], [-6.78, -5.36, 28.85], [-6.1, -9.53, 27.29], [-7.3, -7.15, 26.5], [-7.81, -8.94, 24.36], [-5.58, -7.74, 24.35], [-5.06, -5.96, 22.23], [-7.32, -7.15, 21.44], [-5.58, -7.76, 19.98], [-7.77, -8.93, 19.05], [3.02, -10.71, 31.77], [-6.08, -9.54, 31.76], [-6.61, -11.32, 29.59], [-7.82, -8.94, 28.85], [-10.91, -0.0, 27.29], [3.02, -10.72, 26.5], [2.5, -12.51, 24.36], [-6.61, -11.32, 24.35], [-6.1, -9.53, 22.24], [3.02, -10.7, 21.34], [-6.59, -11.33, 19.85], [2.55, -12.52, 19.09], [-1.8, -1.18, 31.77], [-10.9, -0.01, 31.76], [-0.08, -1.79, 29.59], [2.5, -12.51, 28.85], [-0.59, -3.58, 27.29], [-1.8, -1.19, 26.5], [-2.31, -2.98, 24.36], [-0.08, -1.79, 24.35], [-7.14, -13.1, 22.22], [-1.8, -1.2, 21.33], [-0.09, -1.82, 19.8], [-2.32, -3.0, 19.0], [-2.83, -4.75, 31.77], [-0.58, -3.58, 31.76], [-1.11, -5.36, 29.59], [-2.31, -2.98, 28.85], [-1.63, -7.15, 27.29], [-2.83, -4.77, 26.5], [-3.34, -6.55, 24.36], [-1.11, -5.36, 24.35], [-0.63, -3.59, 22.21], [-2.84, -4.79, 21.33], [-1.15, -5.38, 19.77], [-3.44, -6.55, 18.96], [-9.71, -2.37, 31.77], [-7.46, -1.2, 31.76], [-7.99, -2.98, 29.59], [-9.19, -0.6, 28.85], [-8.5, -4.77, 27.29], [-9.71, -2.38, 26.5], [1.13, -4.17, 24.36], [-7.98, -2.98, 24.35], [-7.47, -1.2, 22.25], [-9.73, -2.4, 21.43], [-7.98, -2.99, 19.9], [1.14, -4.19, 19.25], [0.61, -5.94, 31.77], [-8.49, -4.77, 31.76], [-9.02, -6.56, 29.59], [1.12, -4.17, 28.85], [1.81, -8.34, 27.29], [0.61, -5.96, 26.5], [0.1, -7.74, 24.36], [-9.02, -6.55, 24.35], [-8.52, -4.79, 22.24], [0.58, -5.98, 21.34], [-9.02, -6.58, 19.84], [0.08, -7.73, 19.09]], "relaxed_positions_A": [[-3.79, -8.74, 6.63], [-5.68, -9.84, 8.35], [-5.68, -7.64, 10.05], [-3.85, -8.69, 13.29], [-5.7, -9.76, 15.04], [-5.63, -7.59, 16.94], [-5.68, -5.46, 6.63], [-7.58, -6.56, 8.35], [-7.57, -4.37, 10.05], [-5.65, -5.51, 13.31], [-7.54, -6.56, 15.0], [-7.59, -4.34, 16.66], [-7.57, -2.19, 6.63], [-9.47, -3.29, 8.35], [-9.46, -1.09, 10.05], [-7.55, -2.22, 13.24], [-9.44, -3.3, 14.9], [-9.45, -1.07, 16.55], [-0.01, -8.74, 6.63], [-1.9, -9.84, 8.35], [-1.9, -7.64, 10.05], [-0.03, -8.7, 13.2], [-1.92, -9.79, 14.84], [-1.81, -7.7, 16.7], [-1.9, -5.46, 6.63], [-3.79, -6.56, 8.35], [-3.79, -4.37, 10.05], [-1.88, -5.47, 13.27], [-3.73, -6.54, 15.0], [-3.74, -4.35, 16.71], [-3.79, -2.19, 6.63], [-5.68, -3.29, 8.35], [-5.68, -1.09, 10.05], [-3.76, -2.25, 13.21], [-5.63, -3.32, 14.9], [-5.67, -1.07, 16.52], [-1.9, -12.02, 6.63], [-7.58, -0.01, 8.35], [-3.79, -10.92, 10.05], [-1.92, -11.99, 13.17], [-7.57, 0.03, 14.83], [-3.74, -10.95, 16.59], [-7.57, -8.74, 6.63], [1.88, -9.84, 8.35], [1.88, -7.64, 10.05], [-7.57, -8.72, 13.32], [1.79, -9.87, 14.84], [1.88, -7.76, 16.68], [-9.46, -5.46, 6.63], [-0.01, -6.56, 8.35], [-0.01, -4.37, 10.05], [-9.42, -5.5, 13.28], [-0.0, -6.55, 14.93], [0.01, -4.35, 16.63], [-0.01, -2.19, 6.63], [-1.9, -3.29, 8.35], [-1.9, -1.09, 10.05], [0.01, -2.19, 13.24], [-1.86, -3.29, 14.92], [-1.96, -1.06, 16.64], [1.88, -12.02, 6.63], [-3.79, -0.01, 8.35], [-0.01, -10.92, 10.05], [1.89, -12.03, 13.18], [-3.8, -0.04, 14.78], [-0.05, -10.99, 16.52], [-5.68, -12.02, 6.63], [-0.01, -0.01, 8.35], [-7.57, -10.92, 10.05], [-5.72, -11.93, 13.28], [-0.02, -0.01, 14.89], [-7.7, -10.91, 16.68], [-3.87, -8.32, 31.82], [-1.62, -7.15, 31.81], [-2.15, -8.94, 29.65], [-3.35, -6.55, 28.9], [-2.66, -10.72, 27.35], [-3.87, -8.34, 26.55], [-4.38, -10.12, 24.41], [-2.14, -8.93, 24.4], [-1.63, -7.13, 22.26], [-3.83, -8.36, 21.48], [-2.16, -8.92, 19.82], [-4.41, -10.1, 19.28], [-4.9, -11.9, 31.82], [-2.65, -10.73, 31.81], [-3.18, -12.51, 29.65], [-4.38, -10.13, 28.9], [-7.48, -1.19, 27.35], [-4.9, -11.91, 26.55], [-9.19, -0.6, 24.41], [-3.18, -12.51, 24.4], [-2.65, -10.71, 22.29], [-4.89, -11.9, 21.48], [-3.17, -12.5, 19.92], [-9.19, -0.61, 19.37], [-0.43, -9.52, 31.82], [1.82, -8.34, 31.81], [1.29, -10.13, 29.65], [0.09, -7.74, 28.9], [0.77, -11.91, 27.35], [-0.43, -9.53, 26.55], [-0.94, -11.32, 24.41], [1.29, -10.12, 24.4], [1.81, -8.34, 22.27], [-0.42, -9.51, 21.39], [1.32, -10.1, 19.83], [-0.92, -11.29, 19.3], [-1.46, -13.09, 31.82], [0.79, -11.92, 31.81], [-3.52, -0.6, 29.65], [-0.95, -11.32, 28.9], [-4.04, -2.38, 27.35], [-5.24, 0.0, 26.55], [-5.76, -1.79, 24.41], [-3.52, -0.6, 24.4], [0.8, -11.9, 22.26], [-1.43, -13.1, 21.45], [-3.51, -0.58, 19.81], [-5.76, -1.78, 19.32], [-6.27, -3.56, 31.82], [-4.03, -2.39, 31.81], [-4.55, -4.17, 29.65], [-5.76, -1.79, 28.9], [-5.07, -5.96, 27.35], [-6.27, -3.57, 26.55], [-6.79, -5.36, 24.41], [-4.55, -4.17, 24.4], [-4.02, -2.39, 22.26], [-6.26, -3.59, 21.48], [-4.57, -4.15, 19.85], [-6.78, -5.42, 19.23], [-7.31, -7.13, 31.82], [-5.06, -5.96, 31.81], [-5.59, -7.74, 29.65], [-6.79, -5.36, 28.9], [-6.1, -9.53, 27.35], [-7.31, -7.15, 26.55], [-7.82, -8.93, 24.41], [-5.58, -7.74, 24.4], [-5.06, -5.96, 22.28], [-7.33, -7.14, 21.5], [-5.58, -7.76, 20.02], [-7.76, -8.91, 19.05], [3.01, -10.71, 31.82], [-6.09, -9.54, 31.81], [-6.62, -11.32, 29.65], [-7.82, -8.94, 28.9], [-10.92, -0.0, 27.35], [3.01, -10.72, 26.55], [2.5, -12.51, 24.41], [-6.61, -11.32, 24.4], [-6.11, -9.52, 22.29], [3.02, -10.7, 21.39], [-6.6, -11.33, 19.87], [2.53, -12.5, 19.1], [-1.8, -1.18, 31.82], [-10.9, -0.01, 31.81], [-0.08, -1.79, 29.65], [2.49, -12.51, 28.9], [-0.6, -3.57, 27.35], [-1.8, -1.19, 26.55], [-2.32, -2.98, 24.41], [-0.08, -1.79, 24.4], [-7.15, -13.09, 22.27], [-1.81, -1.19, 21.37], [-0.09, -1.8, 19.84], [-2.32, -3.0, 19.03], [-2.84, -4.75, 31.82], [-0.59, -3.58, 31.81], [-1.12, -5.36, 29.65], [-2.32, -2.98, 28.9], [-1.63, -7.15, 27.35], [-2.84, -4.76, 26.55], [-3.35, -6.55, 24.41], [-1.11, -5.36, 24.4], [-0.63, -3.58, 22.25], [-2.85, -4.78, 21.37], [-1.15, -5.38, 19.81], [-3.44, -6.55, 18.99], [-9.71, -2.37, 31.82], [-7.46, -1.2, 31.81], [-7.99, -2.98, 29.65], [-9.2, -0.6, 28.9], [-8.51, -4.76, 27.35], [-9.71, -2.38, 26.55], [1.12, -4.17, 24.41], [-7.99, -2.98, 24.4], [-7.47, -1.19, 22.29], [-9.73, -2.38, 21.47], [-7.98, -2.98, 19.95], [1.13, -4.18, 19.28], [0.6, -5.94, 31.82], [-8.49, -4.77, 31.81], [-9.02, -6.55, 29.65], [1.12, -4.17, 28.9], [1.81, -8.34, 27.35], [0.6, -5.96, 26.55], [0.09, -7.74, 24.41], [-9.02, -6.55, 24.4], [-8.51, -4.78, 22.29], [0.59, -5.96, 21.4], [-9.01, -6.56, 19.89], [0.09, -7.71, 19.14]], "largest_force_eV_per_A": 0.038}, "run_times": ["structure search with the learned potential PET-MAD and D3 (204 atoms): 170 s on 16 vCPUs (Intel Xeon).", "r²SCAN+rVV10 relaxation of a slab in our DFT code, 7 runs (72 to 204 atoms): 68 to 651 s each on 16 vCPUs (AMD EPYC, Intel Xeon).", "r²SCAN+rVV10 single point of a slab in our DFT code, 3 runs (204 atoms): 280 to 519 s each on 60 vCPUs (Intel Xeon).", "r²SCAN+rVV10 single point of a slab in our DFT code, 4 runs (72 to 132 atoms): 101 to 179 s each on 16 vCPUs (AMD EPYC)."]}